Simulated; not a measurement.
{"formula": "Ag5S", "space_group": "Cmmm", "property": "optical response and colour of a metal", "method": {"name": "r²SCAN", "program": "dft", "known_error": "In our tests on 21 metals, its reflectance near 633 nm missed the measured one by 4 percentage points in the median, but by 19 to 28 in copper, TiN and AuAl₂, and in an earlier test by 38 in VN."}, "notes": ["The spectrum is that of independent particles, without local fields or spin–orbit coupling. The free electrons' damping isn't calculated, but taken as 0.1 eV. The transitions between bands are smeared by 0.1 eV, and their lifetimes, which would smooth peaks and dips, are left out.", "A reflectance is a flat surface's at normal incidence, and the colour is that of its mirror reflection in daylight. They and ε are means over polarisations. The film is free-standing and has that mean ε, and the sunlight is AM1.5G. The sphere is far smaller than the wavelength, and a value for a range is a mean over photon energy. The dip is the lowest clear local minimum from 390 to 750 nm, and its place is only rough.", "r²SCAN puts the filled d bands of Ag too high, so any transitions from them begin too low, in a true metal by some tenths of an eV.", "The lowest plasmon is taken as the first energy at which ε₁ rises through zero with an ε₂ under 2, or under 5 if that zero is sharp. The strongest peak of energy loss can lie far higher. Over 8 eV ε₁ often grazes zero, so the plasmon can be many eV wide, and another zero could have counted. Its energy hasn't been tested against measurement."], "values": {"unscreened_plasma_energy_of_free_electrons_eV": 4.84, "least_unscreened_plasma_energy_over_polarisations_eV": 4.29, "polarisation_of_plasmon_and_onset": "along a", "lowest_plasmon_eV": 11.02, "interband_onset_eV": null, "reflectance_percent": {"450 nm": 47, "550 nm": 52, "633 nm": 50, "650 nm": 50}, "permittivity_at_633_nm": {"ε1": 1.9, "ε2": 18}, "dip_in_reflectance": {"wavelength_nm": 740, "reflectance_percent": 48}, "interband_ε2": {"0.5 eV": 8.3, "0.75 eV": 9.1, "1 eV": 12, "1.25 eV": 14, "1.5 eV": 16, "2 eV": 18, "3 eV": 9.0, "5 eV": 4.9}, "colour_CIELAB": {"L*": 77, "a*": -1, "b*": 4, "C*": 5}, "sunlight_absorbed_by_an_opaque_piece_percent": 47, "daylight_through_a_10_nm_film_percent": 29, "width_of_hyperbolic_range_eV": 0.0, "absorption_of_a_small_sphere_in_water_um2_per_um3": {"400 to 700 nm": 21, "700 to 1350 nm": 7.9}, "mean_interband_ε2_from_800_to_2500_nm": 12}, "structure": {"cell": {"a": 4.132, "b": 12.606, "c": 4.012}, "sites": [["Ag", "2a", 0, 0, 0], ["Ag", "4i", 0, 0.3305, 0], ["Ag", "4j", 0, 0.168, 0.5], ["S", "2c", 0.5, 0, 0.5]], "relaxed_in": "r²SCAN", "starting_structure": "a calculated one from the Alexandria database"}, "ground_state": {"method": "r²SCAN", "program": "dft", "energy_above_hull_meV_per_atom": 77, "magnetic_order": "none"}, "notes_on_the_results": {"notes": ["The free electrons' plasma energy is 4.84 eV (5.6 along a, 4.5 along b and 4.3 along c). The plasmon is given for light polarised along a, where the crystal conducts best. That polarisation's ε₁ first rises through zero at 1.57 eV, but with an ε₂ of 11 that is too damped to count as a plasmon. The lowest zero that is sharp, or has little loss, is the plasmon at 11.02 eV.", "Up to 8 eV, the mean ε₂ of the transitions between bands has a local peak of 18 at 2.0 eV. For light polarised along a, the ε₂ of the transitions between bands is already over 1 at 0.3 eV, the lowest energy that is looked at, so no onset is given. A clear window, in which it stays under 1 just above the plasmon, is looked for only where the plasmon lies under 5 eV.", "At 633 nm, by axis, ε is 1.3 + 12i along a, −3.5 + 21i along b and 8.1 + 20i along c. Depending on the polarisation, it reflects 44% along a, 58% along b and 49% along c, a contrast of 14 points.", "The absorption of a small sphere of it in water has no strong, clear peak between 0.5 and 5 eV, but rises to 77 μm² per μm³ by 5 eV. The sphere's plasmon needs ε₁ near −3.5 and a small ε₂.", "From 0.72 eV to 4.69 eV, ε₁ is negative for one polarisation and positive for another, and that is the widest of several such stretches. But to count as hyperbolic it has to be larger in size than ε₂ in both, and no such range is 0.05 eV wide. Within that stretch it comes nearest at 1.16 eV, where ε is −8.4 + 6.8i along a, 1.6 + 25i along b and 9.7 + 9.9i along c."]}, "run_times": {"this_property": ["r²SCAN single point with independent-particle optics (6 atoms, 576 k-points, 288-point k-mesh for the optics, 83 bands, k·p interpolation between the k-points): 36 s on 4 vCPUs (Intel Xeon)."]}}